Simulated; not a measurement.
{"formula": "Ag3(NO3)2(N3)", "space_group": "Cmc2_1", "property": "infrared spectrum", "method": {"name": "r²SCAN, from the harmonic vibrations at Γ and the Born charges", "program": "dft", "known_error": "In our tests of r²SCAN on 200 measured infrared and Raman lines of 41 crystals, half of the frequencies were within 1.6% and nine in ten within 7%, soft ones worst, but no intensity was compared with a measurement."}, "notes": ["By symmetry, the optical modes are 19A2, seen in Raman spectra alone; and 22A1 + 18B1 + 22B2, seen in both Raman and infrared spectra.", "Only a few kinds of bond are examined in naming a mode's motion, so it may also stretch others.", "The lines are at their harmonic, transverse frequencies. Stability away from Γ wasn't calculated. Intensities are areas, averaged over directions and for a mole of the formula as it's written. A relative one has the largest as 100, and is null where symmetry forbids the line. Brackets give the direction of the field that is absorbed. Only the main shares of the kinetic energy are given.", "The remaining notes are on the crystal's structure and ground state.", "r²SCAN makes azides too stable beside N₂. So an azide can seem stable though the real one would release energy by giving off N₂.", "r²SCAN puts Cu's and Ag's filled d levels too high, so such a compound's gap is typically 0.8 to 1.5 eV too narrow, and can close."], "values": {"infrared_active_lines": 62, "strongest_line_cm-1": 2064, "its_intensity_km_per_mol": 4721, "total_intensity_km_per_mol": 9248, "highest_polar_longitudinal_frequency_cm-1": 2141, "lines": [{"frequency_cm-1": 29, "symmetry": "B1 (∥ a)", "relative_intensity": 0, "raman_active": true, "kinetic_energy": "Ag 87%"}, {"frequency_cm-1": 31, "symmetry": "A2", "relative_intensity": null, "raman_active": true, "kinetic_energy": "Ag 71%, O 18%"}, {"frequency_cm-1": 35, "symmetry": "A1 (∥ c)", "relative_intensity": 0, "raman_active": true, "kinetic_energy": "Ag 94%"}, {"frequency_cm-1": 35, "symmetry": "A1 (∥ c)", "relative_intensity": 0, "raman_active": true, "kinetic_energy": "Ag 92%"}, {"frequency_cm-1": 38, "symmetry": "A2", "relative_intensity": null, "raman_active": true, "kinetic_energy": "Ag 91%"}, {"frequency_cm-1": 43, "symmetry": "B2 (∥ b)", "relative_intensity": 0, "raman_active": true, "kinetic_energy": "Ag 85%"}, {"frequency_cm-1": 52, "symmetry": "A2", "relative_intensity": null, "raman_active": true, "kinetic_energy": "Ag 80%"}, {"frequency_cm-1": 54, "symmetry": "B2 (∥ b)", "relative_intensity": 0, "raman_active": true, "kinetic_energy": "Ag 78%"}, {"frequency_cm-1": 60, "symmetry": "A1 (∥ c)", "relative_intensity": 0, "raman_active": true, "kinetic_energy": "O 54%, Ag 31%, N 15%"}, {"frequency_cm-1": 63, "symmetry": "B2 (∥ b)", "relative_intensity": 0, "raman_active": true, "kinetic_energy": "Ag 57%, O 30%"}, {"frequency_cm-1": 64, "symmetry": "B1 (∥ a)", "relative_intensity": 0, "raman_active": true, "kinetic_energy": "Ag 93%"}, {"frequency_cm-1": 69, "symmetry": "A2", "relative_intensity": null, "raman_active": true, "kinetic_energy": "Ag 87%"}, {"frequency_cm-1": 71, "symmetry": "A1 (∥ c)", "relative_intensity": 0, "raman_active": true, "kinetic_energy": "O 65%, Ag 23%"}, {"frequency_cm-1": 75, "symmetry": "B2 (∥ b)", "relative_intensity": 0, "raman_active": true, "kinetic_energy": "Ag 63%, O 27%"}, {"frequency_cm-1": 78, "symmetry": "A1 (∥ c)", "relative_intensity": 0, "raman_active": true, "kinetic_energy": "Ag 46%, O 42%"}, {"frequency_cm-1": 81, "symmetry": "B1 (∥ a)", "relative_intensity": 0, "raman_active": true, "kinetic_energy": "Ag 76%, O 20%"}, {"frequency_cm-1": 92, "symmetry": "A2", "relative_intensity": null, "raman_active": true, "kinetic_energy": "O 71%, Ag 16%"}, {"frequency_cm-1": 97, "symmetry": "A1 (∥ c)", "relative_intensity": 0, "raman_active": true, "kinetic_energy": "Ag 81%"}, {"frequency_cm-1": 98, "symmetry": "B2 (∥ b)", "relative_intensity": 0, "raman_active": true, "kinetic_energy": "O 86%", "motion": "turns NO₃ groups"}, {"frequency_cm-1": 100, "symmetry": "B1 (∥ a)", "relative_intensity": 0, "raman_active": true, "kinetic_energy": "O 78%"}, {"frequency_cm-1": 103, "symmetry": "B1 (∥ a)", "relative_intensity": 0, "raman_active": true, "kinetic_energy": "O 66%, Ag 20%"}, {"frequency_cm-1": 105, "symmetry": "B2 (∥ b)", "relative_intensity": 0, "raman_active": true, "kinetic_energy": "Ag 72%, O 21%"}, {"frequency_cm-1": 108, "symmetry": "A2", "relative_intensity": null, "raman_active": true, "kinetic_energy": "O 75%"}, {"frequency_cm-1": 123, "symmetry": "A1 (∥ c)", "relative_intensity": 1, "raman_active": true, "kinetic_energy": "O 81%", "motion": "turns NO₃ groups"}, {"frequency_cm-1": 126, "symmetry": "B2 (∥ b)", "relative_intensity": 0, "raman_active": true, "kinetic_energy": "O 79%, N 16%"}, {"frequency_cm-1": 129, "symmetry": "A2", "relative_intensity": null, "raman_active": true, "kinetic_energy": "O 66%, N 20%"}, {"frequency_cm-1": 143, "symmetry": "B1 (∥ a)", "relative_intensity": 0, "raman_active": true, "kinetic_energy": "O 75%", "motion": "shifts NO₃ groups"}, {"frequency_cm-1": 145, "symmetry": "B2 (∥ b)", "relative_intensity": 0, "raman_active": true, "kinetic_energy": "O 62%, N 24%"}, {"frequency_cm-1": 147, "symmetry": "A1 (∥ c)", "relative_intensity": 0, "raman_active": true, "kinetic_energy": "O 68%, N 22%", "motion": "shifts NO₃ groups"}, {"frequency_cm-1": 148, "symmetry": "A2", "relative_intensity": null, "raman_active": true, "kinetic_energy": "O 56%, N 37%"}, {"frequency_cm-1": 151, "symmetry": "B1 (∥ a)", "relative_intensity": 1, "raman_active": true, "kinetic_energy": "O 73%, Ag 16%"}, {"frequency_cm-1": 157, "symmetry": "A1 (∥ c)", "relative_intensity": 0, "raman_active": true, "kinetic_energy": "N 62%, O 31%"}, {"frequency_cm-1": 170, "symmetry": "A2", "relative_intensity": null, "raman_active": true, "kinetic_energy": "O 62%, N 34%"}, {"frequency_cm-1": 173, "symmetry": "A1 (∥ c)", "relative_intensity": 2, "raman_active": true, "kinetic_energy": "O 55%, N 35%"}, {"frequency_cm-1": 173, "symmetry": "B2 (∥ b)", "relative_intensity": 0, "raman_active": true, "kinetic_energy": "O 82%", "motion": "turns NO₃ groups"}, {"frequency_cm-1": 188, "symmetry": "B1 (∥ a)", "relative_intensity": 0, "raman_active": true, "kinetic_energy": "O 70%, N 22%", "motion": "stretches Ag–O"}, {"frequency_cm-1": 191, "symmetry": "B1 (∥ a)", "relative_intensity": 0, "raman_active": true, "kinetic_energy": "N 76%, O 19%", "motion": "shifts N₃ groups"}, {"frequency_cm-1": 203, "symmetry": "B2 (∥ b)", "relative_intensity": 0, "raman_active": true, "kinetic_energy": "O 79%", "motion": "stretches Ag–O"}, {"frequency_cm-1": 208, "symmetry": "A2", "relative_intensity": null, "raman_active": true, "kinetic_energy": "O 73%, N 19%", "motion": "turns NO₃ groups"}, {"frequency_cm-1": 210, "symmetry": "B2 (∥ b)", "relative_intensity": 0, "raman_active": true, "kinetic_energy": "N 67%, O 22%", "motion": "shifts N₃ groups"}, {"frequency_cm-1": 211, "symmetry": "A1 (∥ c)", "relative_intensity": 0, "raman_active": true, "kinetic_energy": "O 52%, N 44%", "motion": "stretches Ag–O"}, {"frequency_cm-1": 211, "symmetry": "A2", "relative_intensity": null, "raman_active": true, "kinetic_energy": "O 82%", "motion": "stretches Ag–O"}, {"frequency_cm-1": 219, "symmetry": "A1 (∥ c)", "relative_intensity": 0, "raman_active": true, "kinetic_energy": "N 45%, O 44%", "motion": "stretches Ag–O"}, {"frequency_cm-1": 219, "symmetry": "B1 (∥ a)", "relative_intensity": 0, "raman_active": true, "kinetic_energy": "O 82%, N 16%", "motion": "turns NO₃ groups"}, {"frequency_cm-1": 236, "symmetry": "B1 (∥ a)", "relative_intensity": 0, "raman_active": true, "kinetic_energy": "N 83%, O 16%", "motion": "turns N₃ groups"}, {"frequency_cm-1": 244, "symmetry": "B2 (∥ b)", "relative_intensity": 0, "raman_active": true, "kinetic_energy": "N 83%", "motion": "shifts N₃ groups"}, {"frequency_cm-1": 265, "symmetry": "A2", "relative_intensity": null, "raman_active": true, "kinetic_energy": "N 94%", "motion": "turns N₃ groups"}, {"frequency_cm-1": 275, "symmetry": "B2 (∥ b)", "relative_intensity": 0, "raman_active": true, "kinetic_energy": "N 97%", "motion": "turns N₃ groups"}, {"frequency_cm-1": 301, "symmetry": "A1 (∥ c)", "relative_intensity": 0, "raman_active": true, "kinetic_energy": "N 87%", "motion": "turns N₃ groups"}, {"frequency_cm-1": 598, "symmetry": "A2", "relative_intensity": null, "raman_active": true, "kinetic_energy": "N 100%", "motion": "bends N₃ groups"}, {"frequency_cm-1": 599, "symmetry": "B1 (∥ a)", "relative_intensity": 0, "raman_active": true, "kinetic_energy": "N 100%", "motion": "bends N₃ groups"}, {"frequency_cm-1": 606, "symmetry": "A1 (∥ c)", "relative_intensity": 0, "raman_active": true, "kinetic_energy": "N 100%", "motion": "bends N₃ groups"}, {"frequency_cm-1": 607, "symmetry": "B2 (∥ b)", "relative_intensity": 0, "raman_active": true, "kinetic_energy": "N 100%", "motion": "bends N₃ groups"}, {"frequency_cm-1": 714, "symmetry": "B1 (∥ a)", "relative_intensity": 0, "raman_active": true, "kinetic_energy": "O 94%", "motion": "bends NO₃ groups"}, {"frequency_cm-1": 714, "symmetry": "A2", "relative_intensity": null, "raman_active": true, "kinetic_energy": "O 94%", "motion": "bends NO₃ groups"}, {"frequency_cm-1": 715, "symmetry": "B2 (∥ b)", "relative_intensity": 0, "raman_active": true, "kinetic_energy": "O 94%", "motion": "bends NO₃ groups"}, {"frequency_cm-1": 716, "symmetry": "A1 (∥ c)", "relative_intensity": 0, "raman_active": true, "kinetic_energy": "O 94%", "motion": "bends NO₃ groups"}, {"frequency_cm-1": 740, "symmetry": "B1 (∥ a)", "relative_intensity": 0, "raman_active": true, "kinetic_energy": "O 93%", "motion": "bends NO₃ groups"}, {"frequency_cm-1": 740, "symmetry": "A2", "relative_intensity": null, "raman_active": true, "kinetic_energy": "O 93%", "motion": "bends NO₃ groups"}, {"frequency_cm-1": 741, "symmetry": "A1 (∥ c)", "relative_intensity": 0, "raman_active": true, "kinetic_energy": "O 94%", "motion": "bends NO₃ groups"}, {"frequency_cm-1": 741, "symmetry": "B2 (∥ b)", "relative_intensity": 0, "raman_active": true, "kinetic_energy": "O 94%", "motion": "bends NO₃ groups"}, {"frequency_cm-1": 796, "symmetry": "B2 (∥ b)", "relative_intensity": 0, "raman_active": true, "kinetic_energy": "N 77%, O 23%", "motion": "bends NO₃ groups"}, {"frequency_cm-1": 796, "symmetry": "A1 (∥ c)", "relative_intensity": 0, "raman_active": true, "kinetic_energy": "N 77%, O 23%", "motion": "bends NO₃ groups"}, {"frequency_cm-1": 801, "symmetry": "B1 (∥ a)", "relative_intensity": 0, "raman_active": true, "kinetic_energy": "N 77%, O 23%", "motion": "bends NO₃ groups"}, {"frequency_cm-1": 801, "symmetry": "A2", "relative_intensity": null, "raman_active": true, "kinetic_energy": "N 77%, O 23%", "motion": "bends NO₃ groups"}, {"frequency_cm-1": 1059, "symmetry": "A2", "relative_intensity": null, "raman_active": true, "kinetic_energy": "O 99%", "motion": "stretches N–O symmetrically"}, {"frequency_cm-1": 1060, "symmetry": "B1 (∥ a)", "relative_intensity": 0, "raman_active": true, "kinetic_energy": "O 99%", "motion": "stretches N–O symmetrically"}, {"frequency_cm-1": 1061, "symmetry": "B2 (∥ b)", "relative_intensity": 0, "raman_active": true, "kinetic_energy": "O 99%", "motion": "stretches N–O symmetrically"}, {"frequency_cm-1": 1061, "symmetry": "A1 (∥ c)", "relative_intensity": 0, "raman_active": true, "kinetic_energy": "O 99%", "motion": "stretches N–O symmetrically"}, {"frequency_cm-1": 1298, "symmetry": "B1 (∥ a)", "relative_intensity": 7, "raman_active": true, "kinetic_energy": "N 72%, O 28%", "motion": "stretches N–O antisymmetrically"}, {"frequency_cm-1": 1304, "symmetry": "A2", "relative_intensity": null, "raman_active": true, "kinetic_energy": "N 72%, O 28%", "motion": "stretches N–O antisymmetrically"}, {"frequency_cm-1": 1322, "symmetry": "A1 (∥ c)", "relative_intensity": 30, "raman_active": true, "kinetic_energy": "N 74%, O 26%", "motion": "stretches N–O antisymmetrically"}, {"frequency_cm-1": 1335, "symmetry": "B2 (∥ b)", "relative_intensity": 0, "raman_active": true, "kinetic_energy": "N 98%", "motion": "stretches N–N symmetrically"}, {"frequency_cm-1": 1342, "symmetry": "A1 (∥ c)", "relative_intensity": 2, "raman_active": true, "kinetic_energy": "N 98%", "motion": "stretches N–N symmetrically"}, {"frequency_cm-1": 1354, "symmetry": "B2 (∥ b)", "relative_intensity": 4, "raman_active": true, "kinetic_energy": "N 74%, O 26%", "motion": "stretches N–O antisymmetrically"}, {"frequency_cm-1": 1408, "symmetry": "A2", "relative_intensity": null, "raman_active": true, "kinetic_energy": "N 70%, O 30%", "motion": "stretches N–O antisymmetrically"}, {"frequency_cm-1": 1410, "symmetry": "B1 (∥ a)", "relative_intensity": 33, "raman_active": true, "kinetic_energy": "N 70%, O 30%", "motion": "stretches N–O antisymmetrically"}, {"frequency_cm-1": 1412, "symmetry": "A1 (∥ c)", "relative_intensity": 5, "raman_active": true, "kinetic_energy": "N 70%, O 30%", "motion": "stretches N–O antisymmetrically"}, {"frequency_cm-1": 1432, "symmetry": "B2 (∥ b)", "relative_intensity": 0, "raman_active": true, "kinetic_energy": "N 70%, O 30%", "motion": "stretches N–O antisymmetrically"}, {"frequency_cm-1": 2064, "symmetry": "A1 (∥ c)", "relative_intensity": 100, "raman_active": true, "kinetic_energy": "N 100%", "motion": "stretches N–N antisymmetrically"}, {"frequency_cm-1": 2139, "symmetry": "B2 (∥ b)", "relative_intensity": 2, "raman_active": true, "kinetic_energy": "N 100%", "motion": "stretches N–N antisymmetrically"}]}, "structure": {"cell": {"a": 13.205, "b": 5.857, "c": 9.278}, "sites": [["Ag", "4a", 0, 0.0774, 0], ["Ag", "8b", 0.1374, 0.4087, 0.4387], ["N", "4a", 0, 0.2939, 0.5876], ["N", "4a", 0, 0.3234, 0.713], ["N", "4a", 0, 0.3585, 0.8378], ["N", "8b", 0.1979, 0.1288, 0.1697], ["O", "8b", 0.1122, 0.1676, 0.2238], ["O", "8b", 0.2016, 0.0614, 0.0399], ["O", "8b", 0.2235, 0.3416, 0.7399]], "relaxed_in": "r²SCAN", "starting_structure": "a measured one from the Crystallography Open Database"}, "ground_state": {"method": "r²SCAN", "program": "dft", "energy_above_hull_meV_per_atom": 168, "magnetic_order": "none"}, "notes_on_the_results": {"notes": ["The Born charges, as means over directions and each element's atoms, are 1.29 for Ag, 0.56 for N and −1.11 for O. A line's dipole needn't follow from the mean Born charges, since their principal values run from 0.90 to 1.62 for Ag, from −3.92 to 6.27 for N and from −2.13 to −0.36 for O."]}, "run_times": {"this_property": ["r²SCAN DFPT Γ-point phonons, permittivity and Born charges with their ground state (28 atoms, 48 k-points, further k-points of its own for the field's response): 1.7 min on 16 vCPUs (AMD EPYC).", "r²SCAN DFPT Γ-point phonons with their ground state (28 atoms, 192 k-points): 3.5 min on 16 vCPUs (AMD EPYC).", "Together these used 83 vCPU-minutes."]}}